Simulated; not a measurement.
{"formula": "ScNbCo2Sb2", "space_group": "Pmn2_1", "property": "electronic permittivity and Born charges", "method": {"name": "HSE06 perturbation theory, with the ions held, on the structure from r²SCAN", "program": "dft", "known_error": "In our tests of HSE06 on 19 crystals without moments, the electronic permittivity was typically 2% from the measured one, and at worst 35% too low."}, "notes": ["The indices and the reflectance, at normal incidence, hold well below the gap and above the vibrations, and the polarisability is by Clausius and Mossotti's relation. A single permittivity is a mean over directions, and the single index and the reflectance follow from the mean electronic permittivity. The principal indices are listed lowest first, and the birefringence is their spread.", "Tensors have x along a and y in the plane of a and b, and a Born tensor is that of the atom at its site's listed position, with a row for each direction of the field. An element's sites are numbered in the structure's order.", "The structure's stability wasn't tested in HSE06.", "The values leave out spin–orbit coupling.", "The remaining notes are on the crystal's structure and ground state.", "r²SCAN puts the magnetic metals Cr, Fe and Co too low in energy beside many of their compounds, so one that has been made can seem unstable, most of all where that element is among its competing phases."], "caution": "Some of these results are doubtful; see the notes after them.", "structure": {"cell": {"a": 4.23, "b": 8.453, "c": 5.98}, "sites": [["Sc", "2a", 0, 0.1239, 0], ["Nb", "2a", 0, 0.6253, 0.0172], ["Co", "2a", 0, 0.3851, 0.2729], ["Co", "2a", 0, 0.86, 0.2432], ["Sb", "2a", 0, 0.123, 0.4998], ["Sb", "2a", 0, 0.6274, 0.5187]], "relaxed_in": "r²SCAN", "starting_structure": "a calculated one from the Open Quantum Materials Database"}, "values": {"electronic_permittivity": 16.4, "refractive_index": 4.05, "principal_refractive_indices": [4.044, 4.048, 4.056], "birefringence": 0.012, "reflectance_below_the_gap": 0.365, "electronic_polarisability_Å3_per_formula_unit": 21.4, "electronic_permittivity_tensor": [[16.4, 0, 0], [0, 16.4, 0], [0, 0, 16.4]], "born_charges_e": [{"site": "Sc", "mean": 2.72, "tensor": [[2.56, 0, 0], [0, 2.99, -0.33], [0, -0.01, 2.62]]}, {"site": "Nb", "mean": 3.34, "tensor": [[3.59, 0, 0], [0, 3.06, 0.28], [0, -0.02, 3.38]]}, {"site": "Co1", "mean": -5.0, "tensor": [[-5.27, 0, 0], [0, -4.52, 0.82], [0, 0.43, -5.21]]}, {"site": "Co2", "mean": -4.67, "tensor": [[-4.41, 0, 0], [0, -5.14, -0.61], [0, -0.25, -4.45]]}, {"site": "Sb1", "mean": 1.7, "tensor": [[1.84, 0, 0], [0, 1.83, 0.1], [0, -0.06, 1.44]]}, {"site": "Sb2", "mean": 1.9, "tensor": [[1.69, 0, 0], [0, 1.79, -0.16], [0, -0.14, 2.22]]}]}, "ground_state": {"method": "r²SCAN", "program": "dft", "energy_above_hull_meV_per_atom": 10, "magnetic_order": "none"}, "notes_on_the_results": {"notes": ["Where the gap without exact exchange is narrow or closed, as it is here, HSE06's electronic permittivity can be far off.", "The remaining notes are on the crystal's structure and ground state.", "The crystal lies 10 meV per atom above another structure of this formula, one from our own calculations in space group I-42d.", "Without spin–orbit coupling, a narrow gap in r²SCAN of a compound of Sb, Te, Hg or Tl can be too wide as well as too narrow."]}, "run_times": {"this_property": ["HSE06 single point (12 atoms, 36 k-points): 38 s on 16 vCPUs (Intel Xeon).", "HSE06 DFPT permittivity and Born charges with their ground state (12 atoms, 36 k-points, further k-points of its own for the field's response): 3.5 min on 16 vCPUs (Intel Xeon).", "Together these used 66 vCPU-minutes."]}}